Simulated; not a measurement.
{"formula": "CoF2", "space_group": "P4_2/mnm", "property": "the elastic constants, and the bulk, shear and Young's moduli, in a hybrid", "method": {"name": "small strains in a hybrid, starting from the crystal as relaxed in r²SCAN0", "program": "dft", "run_in": "r²SCAN0", "as_run": ["The DFT code strained the relaxed crystal in r²SCAN0. Its stresses aren't corrected for its coarse k-mesh, since r²SCAN may not hold this insulator's state."], "in_general": "The crystal is strained slightly along each independent direction, in the hybrid that relaxed it and its own magnetic order. Each cell's atoms are relaxed on a coarse k-mesh, and r²SCAN's change of stress on a fine one corrects for that, except in a magnetic or correlated insulator, or where a strain nearly closes r²SCAN's gap. The moduli are Hill's means at 0 K. The DFT code relaxes the crystal and each strained cell's atoms, and gives the stresses. Our own scripts combine them and fit the constants."}, "caution": "Some of these results are doubtful; see the notes after them.", "values": {"bulk_modulus_in_GPa": 121, "shear_modulus_in_GPa": 32, "Young's_modulus_in_GPa": 89}, "structure": {"cell": {"a": 4.665, "c": 3.168}, "sites": [["Co", "2a", 0, 0, 0], ["F", "4f", 0.3042, 0.3042, 0]], "relaxed_in": "r²SCAN0", "starting_structure": "a measured one from the Crystallography Open Database"}, "notes_on_the_results": {"notes": ["The DFT code strained the relaxed crystal in r²SCAN0. Its stresses aren't corrected for its coarse k-mesh, since r²SCAN may not hold this insulator's state.", "Elastic constants in GPa (atoms relaxed under strains of about 1%, x along a and y in the plane of a and b): C₁₁ = 128, C₁₂ = 119, C₁₃ = 97.0, C₃₃ = 220, C₄₄ = 42.0, C₆₆ = 96.5.", "A polycrystal, by Hill's mean: bulk modulus 121 GPa, shear modulus 32.3 GPa, Young's modulus 89.0 GPa, Poisson's ratio 0.38. The crystal is so anisotropic that the mean is only a rough guide, since Reuss's and Voigt's bounds put the shear modulus between 17.6 and 47.0 GPa."]}, "run_times": {"this_calculation": ["r²SCAN0 relaxation in a fixed cell for the elastic constants, 5 runs (6 atoms, 64 k-points, spin-polarised): from 31 s (3 steps) to 50 s (5 steps) on 16 vCPUs, summing to 3.4 min."]}}